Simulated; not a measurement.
{"formula": "Ba2YInSe5", "space_group": "Cmc2_1", "property": "an insulator's gap by self-consistent GW, the same whatever the starting functional", "method": {"name": "QSGW, starting from the crystal as relaxed in r²SCAN+rVV10", "program": "VASP 6.6.1; our DFT code", "as_run": ["QSGW, by VASP on top of our DFT code's G₀W₀, on the structure that r²SCAN+rVV10 relaxed in our DFT code, without spin–orbit coupling or phonons. Starting from HSE06, the levels and orbitals are iterated in both G and the screening."], "by_quantity": ["band gap, least direct gap: QSGW"], "in_general": "Quasiparticle self-consistent GW iterates the levels and orbitals until they reproduce themselves, so it doesn't depend on the starting functional. Its screening lacks the attraction between electrons and holes and is too weak, so its gaps were 0.55 eV wider than measured ones on average over 154 crystals (Großmann and colleagues, 2025). Spin–orbit coupling and phonons, which both narrow gaps, are left out. Our DFT code calculates the first step and VASP the further cycles. Our own scripts extrapolate the first step in plane waves and k-points, add the cycles' change, corrected for their coarse mesh, and interpolate onto denser bands."}, "notes": ["QSGW, by VASP on top of our DFT code's G₀W₀, on the structure that r²SCAN+rVV10 relaxed in our DFT code, without spin–orbit coupling or phonons. Starting from HSE06, the levels and orbitals are iterated in both G and the screening."], "values": {"band_gap_by_QSGW_in_eV": 2.96, "least_direct_gap_by_QSGW_in_eV": 2.96}, "structure": {"cell": {"a": 4.27, "b": 18.811, "c": 13.322}, "sites": [["Ba", "4a", 0, 0.1172, 0], ["Ba", "4a", 0, 0.1325, 0.3679], ["Y", "4a", 0, 0.2107, 0.6639], ["In", "4a", 0, 0.4482, 0.2449], ["Se", "4a", 0, 0.05, 0.6314], ["Se", "4a", 0, 0.291, 0.0238], ["Se", "4a", 0, 0.3129, 0.3127], ["Se", "4a", 0, 0.3568, 0.6813], ["Se", "4a", 0, 0.4948, 0.9163]], "relaxed_in": "r²SCAN+rVV10", "starting_structure": "a measured one from the Crystallography Open Database"}, "notes_on_the_results": {"notes": ["Band gap by QSGW: 2.96 eV, direct, at Γ.", "Between the two edge states HSE06 gives a gap of 2.04 eV, one step of GW from it gives 2.69 and QSGW gives 2.96.", "Spin–orbit coupling narrows r²SCAN's gap by 0.10 eV, which isn't included."], "on_the_method": {"caveats": ["The numerical error is about ±0.10 eV, its largest part from the first step's extrapolations."], "uncertainty_of_the_calculation": {"band gap": "0.1 eV"}}}, "run_times": {"this_calculation": ["Our DFT code, G₀W₀@HSE06 quasiparticle energies with their ground state, 2 runs (18 atoms, 1,339 bands, 100 eV screening cutoff): 89 s (5 k-points) and 3.2 min (10 k-points) on 16 vCPUs (AMD EPYC).", "Our DFT code, G₀W₀@r²SCAN quasiparticle energies with their ground state, 2 runs (18 atoms, 3 k-points): 87 s (1,339 bands, 100 eV screening cutoff) and 2.4 min (1,439 bands, 105 eV screening cutoff) on 4 vCPUs (AMD EPYC).", "Our DFT code, G₀W₀@r²SCAN quasiparticle energies with their ground state (18 atoms, 3 k-points, 2,707 bands, 165 eV screening cutoff): 2.5 min on 16 vCPUs (AMD EPYC).", "Our DFT code, G₀W₀@r²SCAN quasiparticle energies with their ground state (18 atoms, 3 k-points, 5,225 bands, 260 eV screening cutoff): 4.3 min on 60 vCPUs (AMD EPYC).", "Our DFT code, r²SCAN+rVV10 single point with band energies (18 atoms, 20 k-points, bands at 3 k-points): 22 s on 4 vCPUs (AMD EPYC).", "Our DFT code, r²SCAN single point, 2 runs (18 atoms): 20 s (20 k-points) and 53 s (80 k-points) on 4 vCPUs (AMD EPYC).", "Our DFT code, r²SCAN single point with band energies (18 atoms, 20 k-points, bands at 48 k-points): 21 s on 16 vCPUs (AMD EPYC).", "Our DFT code, r²SCAN single point with band energies (18 atoms, 20 k-points, bands at 4 k-points): 43 s on 4 vCPUs (AMD EPYC).", "Our DFT code, r²SCAN+SOC single point with band energies (18 atoms, 20 k-points, with a search for the band edges over many further k-points): 62 s on 16 vCPUs (AMD EPYC)."]}}